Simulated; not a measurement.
{"material": "Pbca HfO₂(011) on P6₃/mmc Ti(0001)", "what": "A dielectric film's permittivity, and the inverse capacitance of its ideal interface, calculated in r²SCAN+rVV10", "check_against_measurements": "The interface capacitance from this method failed its check against measurements, so it is only an ideal, abrupt interface's and shouldn't be taken for a real device's. On six measured capacitors it did worse than guessing, being about 60 m²/F too low for two of amorphous Al₂O₃, for which sapphire stood in, and from 7 too low to 9 too high for the others. The permittivities were far better than guessing, but also missed the bars that were set beforehand: the static one through a few crystals with soft modes, and the electronic one narrowly.", "cell": {"method": "Both lattices are from r²SCAN+rVV10 in VASP, and the electrode is strained to fit the film. This is the pair's smallest fit, whose faces needn't be those that would grow. The learned potential PET-MAD, with D3's dispersion, relaxed 32 placings and chose the endings and how the two lie. r²SCAN+rVV10 in our DFT code then relaxed the stack to 0.01 eV/Å, within any symmetry that it nearly had, and with the electrode's last 3 Å held where that potential left it. The DFT runs have no spin. It wasn't searched for unstable modes, and nothing tests whether the two would react.", "film": {"bulk_lattice_lengths_A": [5.037, 9.968, 5.214], "atoms": 120, "thickness_between_outer_atoms_A": 22.8, "plane_at_the_interface_before_relaxing": "2 O and 2 Hf"}, "electrode": {"bulk_lattice_lengths_A": [2.93, 2.93, 4.638], "atoms": 40, "thickness_between_outer_atoms_A": 9.9, "plane_at_the_interface_before_relaxing": "8 Ti", "strain_in_the_plane": "−0.8% and −4.0%"}, "shortest_distance_across": "2.01 Å, from the electrode's Ti to the film's O"}, "definitions": "The permittivity is along the film's normal. For a film of thickness t, 1/C per area is t/(ε ε₀) plus this one interface's inverse capacitance, and a capacitor's other interface adds its own. t counts from where the film would begin if all its atoms had the density of its middle, and each Å by which that plane is moved into the film adds 11.29/ε m²/F. A negative value only means that the film acts thinner than t. The added oxide thickness is the same quantity in Å of SiO₂. The electrode's imperfect screening is included. A small part of that, the Fermi level's rise within its bands, was worked out from its levels outside the program. Here t counts from 0.72 Å above the electrode's highest atom. Our DFT code's own output counts t from the input's dielectric_boundary, midway between the two sides, and lacks that small part, so it prints another value.", "with_relaxed_ions": {"method": "r²SCAN+rVV10, on 5×3 k-points with 0.15 eV of Gaussian smearing. A charged sheet over the film draws in 3×10¹² electrons per cm², and the values come from a straight line through the potential's change in the film. The ions relax in its field, at 0 K, with the film free along its normal and in shear but clamped in its plane. Constant forces cancel those that the first relaxation left.", "program": "Our DFT code (PAW, 500 eV)", "known_error": "The permittivity was a median of 4% from measurements at room temperature, on 39 crystals, but four of the five measured above 30 came out 18 to 110% too high. The inverse capacitance failed its check, and in trials on about 40 stacks a thicker film, a tighter relaxation or an electrode's finer k-mesh moved it by up to 0.8 m²/F, but for one that then fell into another structure.", "warnings": ["Some of these results are doubtful; see the notes after them."], "errors_from_the_lines_bend_and_any_leak_alone": {"permittivity": 0.4, "inverse_capacitance_m2_per_F": 0.1}, "static_permittivity": 20.0, "inverse_interface_capacitance_m2_per_F": -1.5, "added_oxide_thickness_A": -0.5, "notes_on_the_results": {"warnings": ["The gate stack's results may be inaccurate because the permittivity varies by 1.9% near the middle of the film. Use a thicker film of one material."]}}, "with_frozen_ions": {"method": "r²SCAN+rVV10, on 5×3 k-points with 0.15 eV of Gaussian smearing. A charged sheet over the film draws in 3×10¹² electrons per cm², and the values come from a straight line through the potential's change in the film. The ions are frozen.", "program": "Our DFT code (PAW, 500 eV)", "known_error": "The permittivity was 5% too high on average, against 36 measured crystals. This inverse capacitance wasn't compared with measurements. A k-mesh twice as fine moved it by up to 0.3 m²/F on ten electrodes. VASP repeated it within 0.5 on five of the six stacks that had a value in both codes.", "errors_from_the_lines_bend_and_any_leak_alone": {"permittivity": 0.02, "inverse_capacitance_m2_per_F": 0.1}, "electronic_permittivity": 4.8, "inverse_interface_capacitance_m2_per_F": -1.9, "added_oxide_thickness_A": -0.7}, "bulk_crystal": {"method": "The dielectric response of the film's bulk crystal in r²SCAN+rVV10, along the film's normal, at 0 K and in a fixed cell", "program": "our DFT code", "known_error": "Against measurements, the electronic value was 5% too high on average (41 crystals). The static one was a median of 5% off (43), but up to 60% too high where a mode is soft, and over three times too high in rutile.", "pressure_at_this_lattice_GPa": 1.1, "static_permittivity": 19.6, "electronic_permittivity": 4.79}, "structure": {"about": "As relaxed above. The first 120 atoms are the film's.", "cell_in_the_plane_A": [[5.037, 0.0], [0.0, 11.249]], "symbols": "Hf O Hf O O O O O O Hf O Hf Hf O Hf O O O O O O Hf O Hf Hf O Hf O O O O O O Hf O Hf Hf O Hf O O O O O O Hf O Hf Hf O Hf O O O O O O Hf O Hf Hf O Hf O O O O O O Hf O Hf Hf O Hf O O O O O O Hf O Hf Hf O Hf O O O O O O Hf O Hf Hf O Hf O O O O O O Hf O Hf Hf O Hf O O O O O O Hf O Hf Ti Ti Ti Ti Ti Ti Ti Ti Ti Ti Ti Ti Ti Ti Ti Ti Ti Ti Ti Ti Ti Ti Ti Ti Ti Ti Ti Ti Ti Ti Ti Ti Ti Ti Ti Ti Ti Ti Ti Ti", "positions_A": "4.28 1.90 38.70; 0.53 3.16 39.49; 1.38 7.46 38.80; 2.40 9.05 39.35; 2.55 5.79 38.71; 0.09 5.79 38.60; 2.68 0.54 38.39; 0.12 0.09 38.56; 4.65 8.16 38.12; 3.68 9.96 38.09; 3.06 3.19 37.78; 1.29 4.28 38.00; 3.85 6.34 37.12; 2.06 7.57 36.96; 1.34 0.49 36.81; 0.35 2.33 37.00; 0.01 10.15 36.34; 2.55 10.07 36.33; 0.05 4.80 36.26; 2.55 4.94 36.08; 3.09 1.27 35.81; 3.74 3.22 35.76; 4.47 7.49 35.48; 1.21 8.63 35.42; 3.82 10.88 34.72; 0.65 0.68 34.74; 1.22 5.06 34.42; 1.88 6.99 34.30; 2.47 3.34 34.10; 5.00 3.26 34.03; 2.51 9.39 33.89; 5.02 9.31 33.76; 4.38 5.64 33.56; 3.76 7.59 33.49; 3.18 0.77 33.16; 1.27 1.79 33.16; 3.74 4.01 32.41; 1.85 5.05 32.39; 1.29 9.46 32.08; 0.65 0.15 32.02; 0.01 7.74 31.79; 2.54 7.69 31.68; 0.01 2.54 31.58; 2.53 2.48 31.46; 3.17 10.08 31.23; 3.80 0.77 31.15; 4.37 5.17 30.86; 1.23 6.22 30.85; 3.80 8.42 30.10; 0.66 9.47 30.07; 1.23 2.63 29.77; 1.86 4.57 29.69; 2.51 0.92 29.47; 5.02 0.86 29.36; 2.50 6.95 29.26; 5.02 6.89 29.15; 4.37 3.24 28.92; 3.75 5.18 28.85; 3.18 9.59 28.55; 1.29 10.64 28.52; 3.75 1.60 27.77; 1.85 2.63 27.75; 1.28 7.04 27.46; 0.66 8.98 27.38; 0.01 5.33 27.16; 2.53 5.27 27.05; 0.01 0.12 26.93; 2.53 11.31 26.83; 3.17 7.66 26.61; 3.80 9.60 26.53; 4.37 2.76 26.22; 1.23 3.80 26.20; 3.80 6.00 25.48; 0.66 7.05 25.45; 1.24 0.22 25.13; 1.86 2.15 25.06; 2.51 9.75 24.84; 5.03 9.70 24.74; 2.50 4.54 24.62; 5.02 4.48 24.51; 4.39 0.84 24.27; 3.74 2.77 24.19; 3.19 7.17 23.94; 1.29 8.22 23.93; 3.76 10.45 23.14; 1.86 0.23 23.12; 1.28 4.62 22.81; 0.68 6.57 22.77; 0.00 2.92 22.50; 2.52 2.85 22.39; 0.02 8.96 22.32; 2.57 8.88 22.23; 3.18 5.22 22.01; 3.83 7.14 21.95; 4.39 0.30 21.54; 1.22 1.37 21.54; 3.79 3.61 20.80; 0.63 4.68 20.79; 1.29 9.00 20.60; 1.91 10.96 20.47; 2.55 7.28 20.26; 0.01 7.33 20.15; 2.48 2.15 19.94; 5.00 2.08 19.87; 4.62 9.79 19.36; 3.69 0.45 19.50; 3.13 4.80 19.28; 1.30 5.81 19.23; 3.79 7.97 18.56; 2.02 9.00 18.66; 1.23 2.22 18.10; 0.61 4.17 18.05; 4.86 0.74 17.71; 2.37 0.41 17.87; 0.10 6.60 17.73; 2.59 6.64 17.43; 2.83 3.05 17.08; 3.80 4.90 17.22; 4.38 9.04 16.73; 0.93 10.26 17.59; 1.06 6.42 6.00; 0.15 5.01 8.21; 1.12 6.45 10.57; 0.51 4.95 12.82; 1.10 6.39 15.85; 1.06 9.23 6.00; 0.15 7.82 8.21; 1.10 9.19 10.67; 5.02 7.62 13.10; 0.89 9.17 15.04; 3.58 7.82 6.00; 2.67 6.42 8.21; 3.64 7.85 10.61; 2.53 6.65 12.94; 3.34 7.70 15.49; 1.06 0.79 6.00; 0.15 10.64 8.21; 1.16 0.82 10.62; 0.16 10.67 12.91; 0.90 0.83 15.14; 3.58 10.63 6.00; 2.67 9.23 8.21; 3.59 10.65 10.63; 2.83 9.27 13.04; 3.45 10.52 15.48; 1.06 3.60 6.00; 0.15 2.20 8.21; 1.08 3.58 10.53; 0.13 2.30 12.99; 1.35 3.68 15.44; 3.58 2.20 6.00; 2.67 0.79 8.21; 3.64 2.14 10.59; 2.80 0.75 13.19; 3.74 2.39 15.41; 3.58 5.01 6.00; 2.67 3.61 8.21; 3.60 5.04 10.79; 2.66 3.38 12.84; 3.78 5.05 14.56"}, "run_times": ["structure search with the learned potential PET-MAD and D3 (160 atoms): 417 s on 16 vCPUs (AMD EPYC).", "r²SCAN+rVV10 relaxation of the stack in our DFT code (160 atoms): 1,053 s on 32 vCPUs (AMD EPYC).", "r²SCAN+rVV10 gating of the stack with frozen ions in our DFT code (160 atoms): 1,116 s on 32 vCPUs (AMD EPYC).", "r²SCAN+rVV10 gating of the stack with relaxed ions in our DFT code (160 atoms): 4,601 s on 60 vCPUs (Intel Xeon).", "r²SCAN+rVV10 dielectric response of the bulk crystal in our DFT code (24 atoms): 160 s on 16 vCPUs (AMD EPYC)."]}